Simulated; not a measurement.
{"series": "Ions by the loss of X from Te(NHtBu)X, in the gas", "what_changes": "the ligand X", "about": "These values are gathered from the members' own records, and the series may have further members that aren't given here. A pair of members is compared in the methods that have both. The methods disagree on it if two put it in opposite orders, each by more than any stated margin, and it's otherwise too close to tell if one is within that margin. Signs are counted likewise. A percentage is null where the mean size is within the margin. Agreement between methods doesn't show that they're right.", "quantities": [{"quantity": "the threshold at 0 K of dissociative attachment, with the electron on what is lost, in eV", "methods_and_checks": ["A threshold is the least energy that an electron has to bring for the parts at rest, with no barrier or resonance calculated, and a negative one means that the step gives out energy. Single points in PySCF, in a triple-zeta basis with diffuse functions (quadruple zeta for CCSD(T)), on ωB97X-D3(BJ) structures, with a shared spin–orbit shift and, unless the value is vertical, zero-point energy. A member may never have been made. Each ion has the lowest form that any start reached. Other isomers weren't searched for, and may lie lower. Thresholds of attachment aren't checked against measurements."], "members": [{"member": "e⁻ + TeH(NHtBu) → Te(NHtBu) + H⁻ (X = H)", "ωB97M-V": 1.77, "PBE0-D3(BJ)": 1.87, "r²SCAN-D4": 1.77, "B2GP-PLYP-D3(BJ)": 1.92, "CCSD(T)": 1.84}, {"member": "e⁻ + TeMe(NHtBu) → Te(NHtBu) + CH3⁻ (X = Me)", "ωB97M-V": 2.09, "PBE0-D3(BJ)": 2.18, "r²SCAN-D4": 2.05, "B2GP-PLYP-D3(BJ)": 2.11, "CCSD(T)": 2.1}, {"member": "e⁻ + TeCl(NHtBu) → Te(NHtBu) + Cl⁻ (X = Cl)", "ωB97M-V": -0.83, "PBE0-D3(BJ)": -0.74, "r²SCAN-D4": -0.8, "B2GP-PLYP-D3(BJ)": -0.81, "CCSD(T)": -0.77}, {"member": "e⁻ + Te(NH2)(NHtBu) → Te(NHtBu) + NH2⁻ (X = NH2, amido)", "ωB97M-V": 1.57, "PBE0-D3(BJ)": 1.64, "r²SCAN-D4": 1.52, "B2GP-PLYP-D3(BJ)": 1.54, "CCSD(T)": 1.55}], "agreement": {"margin": 0.05, "all methods": {"on_each_member's_sign": {"agree": 4, "disagree": 0}, "on_each_pair's_order": {"agree": 6, "disagree": 0}}, "PBE0-D3(BJ) against ωB97M-V": {"on_each_member's_sign": {"agree": 4, "disagree": 0}, "on_each_pair's_order": {"agree": 6, "disagree": 0}, "mean_difference": 0.0875, "mean_absolute_difference_as_percent_of_the_mean_size": 5.6, "mean_absolute_difference_in_changes_between_members_as_percent_of_their_mean_size": 1.0}, "r²SCAN-D4 against ωB97M-V": {"on_each_member's_sign": {"agree": 4, "disagree": 0}, "on_each_pair's_order": {"agree": 6, "disagree": 0}, "mean_difference": -0.015, "mean_absolute_difference_as_percent_of_the_mean_size": 1.9, "mean_absolute_difference_in_changes_between_members_as_percent_of_their_mean_size": 3.1}, "B2GP-PLYP-D3(BJ) against ωB97M-V": {"on_each_member's_sign": {"agree": 4, "disagree": 0}, "on_each_pair's_order": {"agree": 6, "disagree": 0}, "mean_difference": 0.04, "mean_absolute_difference_as_percent_of_the_mean_size": 3.5, "mean_absolute_difference_in_changes_between_members_as_percent_of_their_mean_size": 6.0}, "CCSD(T) against ωB97M-V": {"on_each_member's_sign": {"agree": 4, "disagree": 0}, "on_each_pair's_order": {"agree": 6, "disagree": 0}, "mean_difference": 0.03, "mean_absolute_difference_as_percent_of_the_mean_size": 2.6, "mean_absolute_difference_in_changes_between_members_as_percent_of_their_mean_size": 3.6}}}, {"quantity": "the threshold at 0 K of dissociative ionisation, in eV", "methods_and_checks": ["A threshold is the least energy that an electron has to bring for the parts at rest, with no barrier or resonance calculated, and a negative one means that the step gives out energy. Single points in PySCF, in a triple-zeta basis with diffuse functions (quadruple zeta for CCSD(T)), on ωB97X-D3(BJ) structures, with a shared spin–orbit shift and, unless the value is vertical, zero-point energy. A member may never have been made. Each ion has the lowest form that any start reached. Other isomers weren't searched for, and may lie lower. The check that follows covers only the members that are marked as within it. On 16 measured thresholds of dissociative ionisation (of halomethanes, three hydrides and three carbonyls), ωB97M-V is off by a mean of 0.25 eV (2.1%), which passes the limit of 3% that was set beforehand, as do its trends."], "members": [{"member": "e⁻ + TeH(NHtBu) → Te(NHtBu)⁺ + H + 2 e⁻ (X = H)", "note": "The triplet of Te(NHtBu)⁺ lies too close to its singlet to be sure of its spin. In ωB97M-V, Te(NHtBu)⁺ is a mixture of spins (⟨S²⟩ is 0.35, against 0.00 for a pure singlet), and no energy is corrected for that.", "ωB97M-V": 10.05, "PBE0-D3(BJ)": 9.91, "r²SCAN-D4": 9.87, "B2GP-PLYP-D3(BJ)": 9.86, "CCSD(T)": 9.97}, {"member": "e⁻ + TeMe(NHtBu) → Te(NHtBu)⁺ + CH3 + 2 e⁻ (X = Me)", "note": "The triplet of Te(NHtBu)⁺ lies too close to its singlet to be sure of its spin. In ωB97M-V, Te(NHtBu)⁺ is a mixture of spins (⟨S²⟩ is 0.35, against 0.00 for a pure singlet), and no energy is corrected for that.", "ωB97M-V": 9.66, "PBE0-D3(BJ)": 9.57, "r²SCAN-D4": 9.33, "B2GP-PLYP-D3(BJ)": 9.49, "CCSD(T)": 9.55}, {"member": "e⁻ + TeCl(NHtBu) → Te(NHtBu)⁺ + Cl + 2 e⁻ (X = Cl)", "note": "The triplet of Te(NHtBu)⁺ lies too close to its singlet to be sure of its spin. In ωB97M-V, Te(NHtBu)⁺ is a mixture of spins (⟨S²⟩ is 0.35, against 0.00 for a pure singlet), and no energy is corrected for that.", "ωB97M-V": 10.28, "PBE0-D3(BJ)": 10.24, "r²SCAN-D4": 10.18, "B2GP-PLYP-D3(BJ)": 10.13, "CCSD(T)": 10.16}, {"member": "e⁻ + Te(NH2)(NHtBu) → Te(NHtBu)⁺ + NH2 + 2 e⁻ (X = NH2, amido)", "note": "The triplet of Te(NHtBu)⁺ lies too close to its singlet to be sure of its spin. In ωB97M-V, Te(NHtBu)⁺ is a mixture of spins (⟨S²⟩ is 0.35, against 0.00 for a pure singlet), and no energy is corrected for that.", "ωB97M-V": 9.76, "PBE0-D3(BJ)": 9.64, "r²SCAN-D4": 9.47, "B2GP-PLYP-D3(BJ)": 9.61, "CCSD(T)": 9.67}], "agreement": {"margin": 0.05, "all methods": {"on_each_member's_sign": {"agree": 4, "disagree": 0}, "on_each_pair's_order": {"agree": 6, "disagree": 0}}, "PBE0-D3(BJ) against ωB97M-V": {"on_each_member's_sign": {"agree": 4, "disagree": 0}, "on_each_pair's_order": {"agree": 6, "disagree": 0}, "mean_difference": -0.0975, "mean_absolute_difference_as_percent_of_the_mean_size": 1.0, "mean_absolute_difference_in_changes_between_members_as_percent_of_their_mean_size": 15.3}, "r²SCAN-D4 against ωB97M-V": {"on_each_member's_sign": {"agree": 4, "disagree": 0}, "on_each_pair's_order": {"agree": 6, "disagree": 0}, "mean_difference": -0.225, "mean_absolute_difference_as_percent_of_the_mean_size": 2.3, "mean_absolute_difference_in_changes_between_members_as_percent_of_their_mean_size": 37.2}, "B2GP-PLYP-D3(BJ) against ωB97M-V": {"on_each_member's_sign": {"agree": 4, "disagree": 0}, "on_each_pair's_order": {"agree": 6, "disagree": 0}, "mean_difference": -0.165, "mean_absolute_difference_as_percent_of_the_mean_size": 1.7, "mean_absolute_difference_in_changes_between_members_as_percent_of_their_mean_size": 6.5}, "CCSD(T) against ωB97M-V": {"on_each_member's_sign": {"agree": 4, "disagree": 0}, "on_each_pair's_order": {"agree": 6, "disagree": 0}, "mean_difference": -0.1, "mean_absolute_difference_as_percent_of_the_mean_size": 1.0, "mean_absolute_difference_in_changes_between_members_as_percent_of_their_mean_size": 6.5}}}, {"quantity": "the threshold at 0 K of dissociative attachment, with the electron on what remains, in eV", "methods_and_checks": ["A threshold is the least energy that an electron has to bring for the parts at rest, with no barrier or resonance calculated, and a negative one means that the step gives out energy. Single points in PySCF, in a triple-zeta basis with diffuse functions (quadruple zeta for CCSD(T)), on ωB97X-D3(BJ) structures, with a shared spin–orbit shift and, unless the value is vertical, zero-point energy. A member may never have been made. Each ion has the lowest form that any start reached. Other isomers weren't searched for, and may lie lower. Thresholds of attachment aren't checked against measurements."], "members": [{"member": "e⁻ + TeH(NHtBu) → Te(NHtBu)⁻ + H (X = H)", "ωB97M-V": 0.96, "PBE0-D3(BJ)": 0.95, "r²SCAN-D4": 0.95, "B2GP-PLYP-D3(BJ)": 0.92, "CCSD(T)": 0.93}, {"member": "e⁻ + TeMe(NHtBu) → Te(NHtBu)⁻ + CH3 (X = Me)", "ωB97M-V": 0.57, "PBE0-D3(BJ)": 0.6, "r²SCAN-D4": 0.41, "B2GP-PLYP-D3(BJ)": 0.55, "CCSD(T)": 0.51}, {"member": "e⁻ + TeCl(NHtBu) → Te(NHtBu)⁻ + Cl (X = Cl)", "ωB97M-V": 1.19, "PBE0-D3(BJ)": 1.28, "r²SCAN-D4": 1.27, "B2GP-PLYP-D3(BJ)": 1.19, "CCSD(T)": 1.11}, {"member": "e⁻ + Te(NH2)(NHtBu) → Te(NHtBu)⁻ + NH2 (X = NH2, amido)", "ωB97M-V": 0.67, "PBE0-D3(BJ)": 0.67, "r²SCAN-D4": 0.55, "B2GP-PLYP-D3(BJ)": 0.67, "CCSD(T)": 0.63}], "agreement": {"margin": 0.05, "all methods": {"on_each_member's_sign": {"agree": 4, "disagree": 0}, "on_each_pair's_order": {"agree": 6, "disagree": 0}}, "PBE0-D3(BJ) against ωB97M-V": {"on_each_member's_sign": {"agree": 4, "disagree": 0}, "on_each_pair's_order": {"agree": 6, "disagree": 0}, "mean_difference": 0.0275, "mean_absolute_difference_as_percent_of_the_mean_size": 3.8, "mean_absolute_difference_in_changes_between_members_as_percent_of_their_mean_size": 15.3}, "r²SCAN-D4 against ωB97M-V": {"on_each_member's_sign": {"agree": 4, "disagree": 0}, "on_each_pair's_order": {"agree": 6, "disagree": 0}, "mean_difference": -0.0525, "mean_absolute_difference_as_percent_of_the_mean_size": 10.9, "mean_absolute_difference_in_changes_between_members_as_percent_of_their_mean_size": 38.6}, "B2GP-PLYP-D3(BJ) against ωB97M-V": {"on_each_member's_sign": {"agree": 4, "disagree": 0}, "on_each_pair's_order": {"agree": 6, "disagree": 0}, "mean_difference": -0.015, "mean_absolute_difference_as_percent_of_the_mean_size": 1.8, "mean_absolute_difference_in_changes_between_members_as_percent_of_their_mean_size": 6.5}, "CCSD(T) against ωB97M-V": {"on_each_member's_sign": {"agree": 4, "disagree": 0}, "on_each_pair's_order": {"agree": 6, "disagree": 0}, "mean_difference": -0.0525, "mean_absolute_difference_as_percent_of_the_mean_size": 6.2, "mean_absolute_difference_in_changes_between_members_as_percent_of_their_mean_size": 7.9}}}]}